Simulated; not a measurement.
{"formula": "SnNTe", "space_group": "P2_1/c", "property": "band gap under pressure", "method": {"name": "r²SCAN+rVV10, from cells of slightly less and more volume with the shape and atoms relaxed, at 0 K", "program": "dft", "known_error": "In our tests of r²SCAN on nine mostly stiff crystals without moments, the gap's dE/d ln V was on average 1.0 eV from the measured one and its dE/dP 7 meV per GPa, though a soft crystal's error per GPa can be many times that."}, "notes": ["Its molecules, chains or layers are only weakly bound to one another, so the modulus, and any slope per GPa, is rough.", "The slopes leave out spin–orbit coupling, which can change them.", "The remaining notes are on the crystal's structure and ground state.", "Without spin–orbit coupling, a narrow gap in r²SCAN+rVV10 of a compound of Sb, Te, Hg or Tl can be too wide as well as too narrow.", "With spin–orbit coupling a gap in r²SCAN+rVV10 is usually too narrow, so it needn't be nearer the real one than the gap without."], "caution": "Some of these results are doubtful; see the notes after them.", "structure": {"cell": {"a": 9.762, "b": 4.502, "c": 9.012, "beta": 102.69}, "sites": [["Sn", "4e", 0.1399, 0.2483, 0.4075], ["N", "4e", 0.4854, 0.0978, 0.9638], ["Te", "4e", 0.1641, 0.7505, 0.164]], "relaxed_in": "r²SCAN+rVV10", "starting_structure": "a calculated one from the Alexandria database"}, "values": {"gap_slope_with_pressure_meV_per_GPa": -154, "gap_slope_with_log_volume_eV": 1.43, "least_direct_gap_slope_with_log_volume_eV": 1.27, "hydrostatic_bulk_modulus_GPa": 9.3}, "ground_state": {"method": "r²SCAN+rVV10", "program": "dft", "energy_above_hull_meV_per_atom": 77, "band_gap_eV": 0.74, "band_gap_with_spin_orbit_eV": 0.57, "magnetic_order": "none"}, "notes_on_the_results": {"notes": ["With 2% less and more volume (steps of 0.02 in ln V), and the shape and atoms relaxed, the pressure changes by +0.20 and −0.17 GPa, which is a bulk modulus of 9.3 GPa. Each 1% of volume changes a by 0.73%, b by 0.13% and c by 0.10%, and the angles too.", "The r²SCAN+rVV10 gap changes by −33 meV when squeezed and by +25 meV when stretched, so dE/d ln V is 1.43 eV and dE/dP is −154.4 meV per GPa.", "The least direct gap changes by −27 meV when squeezed and by +23 meV when stretched, so its dE/d ln V is 1.27 eV and its dE/dP is −136.8 meV per GPa.", "Its elastic constants didn't settle whether the structure is mechanically stable, and these results are for it with its symmetry kept."]}, "run_times": {"this_property": ["r²SCAN+rVV10 relaxation in a fixed cell, 7 runs (12 atoms, 100 k-points): from 11 s (4 steps) to 27 s (6 steps) on 16 vCPUs (AMD EPYC), summing to 2.4 min.", "r²SCAN+rVV10 single point with band energies, 3 runs (12 atoms, bands at 37 k-points): from 8 s (72 k-points) to 11 s (60 k-points) on 16 vCPUs (AMD EPYC), summing to 29 s.", "Together these used 46 vCPU-minutes."]}}